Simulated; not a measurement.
{"formula": "Ti3O", "space_group": "P-31c", "property": "Raman spectrum", "method": {"name": "harmonic modes at Γ, from force constants by perturbation theory in r²SCAN", "program": "The DFT code, with our own scripts for the modes and their symmetries", "known_error": "In our tests on 8 metals, half of 23 measured Raman lines were met within 2.1%, but three were 13 to 15% off."}, "notes": ["Only a few kinds of bond are examined in naming a mode's motion, so it may also stretch others.", "The lines' areas aren't calculated.", "The k-points can move a metal's low modes far: in our tests a denser mesh raised one by half in one metal, and made a large imaginary one real in another.", "The remaining notes are on the crystal's structure and ground state.", "A real form can lie above another if it is made at high pressure or temperature. DFT can also misrank two forms, as r²SCAN puts rutile above anatase, and hcp Co above bcc."], "caution": "Some of these results are doubtful; see the notes after them.", "values": {"lines_allowed_by_symmetry": 11, "strongest_line_cm-1": null, "strongest_line_percent_of_area": null, "strongest_line_efficiency_1e-9_per_cm_per_sr": null, "total_efficiency_1e-9_per_cm_per_sr": null, "lines": [{"frequency_cm-1": 129, "symmetry": "Eg", "kinetic_energy_and_motion": "Ti 91%"}, {"frequency_cm-1": 146, "symmetry": "Eg", "kinetic_energy_and_motion": "Ti 99%"}, {"frequency_cm-1": 211, "symmetry": "Eg", "kinetic_energy_and_motion": "Ti 93%"}, {"frequency_cm-1": 217, "symmetry": "Eg", "kinetic_energy_and_motion": "Ti 100%"}, {"frequency_cm-1": 279, "symmetry": "A1g", "kinetic_energy_and_motion": "Ti 100%"}, {"frequency_cm-1": 282, "symmetry": "Eg", "kinetic_energy_and_motion": "Ti 100%"}, {"frequency_cm-1": 294, "symmetry": "Eg", "kinetic_energy_and_motion": "Ti 91%"}, {"frequency_cm-1": 313, "symmetry": "A1g", "kinetic_energy_and_motion": "Ti 100%"}, {"frequency_cm-1": 377, "symmetry": "A1g", "kinetic_energy_and_motion": "Ti 100%"}, {"frequency_cm-1": 454, "symmetry": "Eg", "kinetic_energy_and_motion": "O 86%; stretches Ti–O"}, {"frequency_cm-1": 468, "symmetry": "Eg", "kinetic_energy_and_motion": "O 88%; stretches Ti–O"}], "optical_modes_by_where_symmetry_allows_them": {"Raman": "3A1g + 8Eg", "infrared": "4A2u + 7Eu", "neither Raman nor infrared": "3A1u + 5A2g"}}, "structure": {"cell": {"a": 5.133, "c": 9.467}, "sites": [["Ti", "12i", -0.0066, 0.3273, 0.6174], ["O", "2a", 0, 0, 0.25], ["O", "2c", "1/3", "2/3", 0.25]], "relaxed_in": "r²SCAN", "starting_structure": "a measured one from the Crystallography Open Database"}, "ground_state": {"method": "r²SCAN", "program": "dft", "energy_above_hull_meV_per_atom": 6, "magnetic_order": "none"}, "notes_on_the_results": {"notes": ["In r²SCAN the crystal has no gap, so any laser would be in resonance.", "A separate calculation of its harmonic spectrum, by frozen waves, found no imaginary mode at its own wavevectors.", "The remaining notes are on the crystal's structure and ground state.", "The crystal lies 6 meV per atom above another structure of this formula, one from our own calculations in space group Cmmm."]}, "run_times": {"this_property": ["r²SCAN DFPT Γ-point phonons with their ground state (16 atoms, 600 k-points): 36 min on 16 vCPUs (AMD EPYC)."]}}